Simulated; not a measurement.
{"formula": "Sr4CoMn2O9", "space_group": "P1", "property": "phonon spectrum", "method": {"name": "harmonic phonons by finite displacements in r²SCAN+U", "program": "The DFT code for the forces and phonopy 4.13 for the interpolation, with our own scripts for the force constants and sums", "known_error": "In our tests of r²SCAN on magnetic insulators, mostly with a U, the highest optical frequency at Γ, without any longitudinal shift, was typically 1% from the measured one and at worst 35% (17 crystals), and the entropy, which lacks the spins' part, up to 22% too low (4)."}, "notes": ["The force constants are from frozen waves at 8 distinct wavevectors, on a superlattice that is at least 15 Å across.", "The LO–TO splitting is from Born charges and ε∞ found by perturbation theory with PBEsol+U, on the crystal as relaxed in PBEsol+U, with a U of 3.32 eV on Co and 3.9 eV on Mn, so the longitudinal modes and the highest frequency are less sure than the rest.", "The optical frequencies at Γ are without the shift of the longitudinal modes.", "The sums over the modes are given whether or not the crystal survives to each temperature, and leave out anharmonicity, thermal expansion and the spins' part.", "The forces are those of its calculated ferrimagnetic order at 0 K.", "An instability between the calculated wavevectors could be missed, as could a weak one to a uniform strain.", "The Debye temperature is that of a Debye spectrum with the same mean frequency, and can lie far from the usual one, which rests on the sound waves.", "The dispersion's lines are in the reciprocal axes of the conventional cell, and run from Γ up to the wave that doubles the primitive cell. A point with * is interpolated, which is least sure for the lowest branches, and can make a real mode imaginary. At ζ = 0 the longitudinal modes have their shift for that direction. Only the lowest and the highest modes are listed, and … stands for the rest.", "Wavevectors q are in the reciprocal axes of the conventional cell.", "The remaining notes are on the crystal's structure and ground state.", "In our tests on oxides, the gap in r²SCAN with a U missed measured ones by 0.5 eV on average, and was about as often too wide as too narrow.", "r²SCAN+U can choose the wrong magnetic order, or give one to a crystal that really has none.", "With a U, an order of the d orbitals can distort a crystal far more than it really does."], "caution": "Some of these results are doubtful; see the notes after them.", "structure": {"cell": {"a": 7.796, "b": 9.582, "c": 9.584, "alpha": 60.03, "beta": 89.94, "gamma": 89.97}, "sites": [["Sr", "1a", 0, 0, 0], ["Sr", "1a", 0.0004, 0.2844, 0.3549], ["Sr", "1a", 0.2467, 0.974, 0.3633], ["Sr", "1a", 0.249, 0.6487, 0.0162], ["Sr", "1a", 0.2498, 0.3028, 0.6912], ["Sr", "1a", 0.4962, 0.3105, 0.3807], ["Sr", "1a", 0.4962, 0.9505, 0.025], ["Sr", "1a", 0.4976, 0.6658, 0.6656], ["Sr", "1a", 0.7473, 0.3346, 0.691], ["Sr", "1a", 0.7482, 0.618, 0.0471], ["Sr", "1a", 0.7499, 0.974, 0.3326], ["Sr", "1a", 0.9992, 0.6418, 0.7141], ["Co", "1a", 0.5089, 0.3069, 0.0285], ["Co", "1a", 0.746, 0.9807, 0.6897], ["Co", "1a", 0.9878, 0.637, 0.3573], ["Mn", "1a", 0.0851, 0.9755, 0.6894], ["Mn", "1a", 0.1736, 0.3095, 0.0222], ["Mn", "1a", 0.323, 0.6429, 0.3564], ["Mn", "1a", 0.4114, 0.9748, 0.6903], ["Mn", "1a", 0.6531, 0.6427, 0.3564], ["Mn", "1a", 0.8435, 0.3089, 0.0227], ["O", "1a", 0.0064, 0.4562, 0.0392], ["O", "1a", 0.0066, 0.1459, 0.17], ["O", "1a", 0.0066, 0.3251, 0.8597], ["O", "1a", 0.1857, 0.4796, 0.371], ["O", "1a", 0.1861, 0.6582, 0.504], ["O", "1a", 0.1871, 0.7914, 0.1935], ["O", "1a", 0.2479, 0.9757, 0.8414], ["O", "1a", 0.249, 0.1273, 0.5382], ["O", "1a", 0.2487, 0.824, 0.6898], ["O", "1a", 0.3098, 0.472, 0.8739], ["O", "1a", 0.3105, 0.1615, 0.0072], ["O", "1a", 0.3108, 0.2952, 0.1854], ["O", "1a", 0.49, 0.4953, 0.5197], ["O", "1a", 0.4903, 0.6258, 0.2096], ["O", "1a", 0.4902, 0.8055, 0.3403], ["O", "1a", 0.548, 0.8111, 0.8464], ["O", "1a", 0.5497, 0.1315, 0.6984], ["O", "1a", 0.5508, 0.9821, 0.5276], ["O", "1a", 0.7047, 0.2932, 0.1903], ["O", "1a", 0.7057, 0.1579, 0.0067], ["O", "1a", 0.7056, 0.4753, 0.8719], ["O", "1a", 0.7909, 0.6586, 0.5073], ["O", "1a", 0.7914, 0.7935, 0.19], ["O", "1a", 0.7919, 0.4749, 0.3724], ["O", "1a", 0.9449, 0.1382, 0.6816], ["O", "1a", 0.946, 0.8205, 0.8515], ["O", "1a", 0.9489, 0.9676, 0.5335]], "relaxed_in": "r²SCAN+U (U = 2.3 eV on Co and 1.7 eV on Mn)", "starting_structure": "a calculated one from the Materials Project"}, "values": {"has_imaginary_modes": false, "highest_frequency_cm-1": 721, "optical_frequencies_at_gamma_cm-1": [52, 68, 76, 77, 84, 87, 92, 94, 96, 97, 100, 104, 106, 112, 114, 116, 116, 119, 122, 125, 126, 129, 130, 131, 133, 135, 137, 139, 143, 145, 147, 149, 149, 151, 155, 157, 160, 162, 164, 166, 167, 167, 171, 174, 176, 177, 178, 184, 185, 187, 191, 199, 203, 204, 205, 213, 215, 215, 224, 236, 243, 244, 261, 265, 271, 277, 282, 282, 289, 291, 295, 301, 306, 309, 312, 316, 316, 321, 348, 348, 354, 356, 357, 361, 363, 364, 365, 369, 373, 375, 376, 378, 380, 382, 389, 391, 435, 435, 440, 441, 442, 444, 446, 447, 464, 465, 470, 473, 478, 483, 498, 498, 499, 500, 519, 520, 522, 529, 540, 544, 553, 557, 558, 560, 563, 570, 575, 583, 604, 607, 628, 631, 633, 634, 637, 638, 663, 666, 691, 702, 711], "highest_longitudinal_frequency_at_gamma_cm-1": 719, "frequencies_at_zone_boundary_cm-1": {"q = (0, 1/2, 0)": [52, 58, 62, 63, 69, 72, 81, 84, 85, 88, 93, 98, 102, 103, 106, 108, 108, 112, 115, 117, 118, 120, 122, 122, 126, 129, 131, 132, 136, 137, 139, 140, 141, 142, 146, 147, 149, 153, 156, 159, 161, 162, 164, 166, 171, 172, 174, 176, 177, 181, 182, 186, 190, 193, 196, 199, 206, 213, 216, 224, 226, 237, 250, 250, 256, 261, 263, 271, 280, 283, 284, 290, 290, 301, 303, 305, 307, 308, 313, 315, 318, 347, 347, 352, 355, 357, 362, 363, 364, 368, 371, 373, 374, 379, 380, 381, 384, 389, 390, 435, 438, 441, 442, 443, 445, 446, 451, 456, 463, 470, 473, 481, 487, 489, 498, 507, 508, 520, 520, 533, 535, 544, 547, 554, 555, 558, 566, 566, 572, 576, 579, 607, 608, 615, 629, 633, 634, 638, 673, 679, 684, 692, 705, 709], "q = (1/2, 0, 0)": [52, 61, 64, 66, 67, 72, 73, 76, 93, 97, 100, 101, 102, 111, 113, 114, 115, 116, 117, 121, 126, 128, 129, 130, 131, 134, 136, 139, 140, 142, 143, 146, 148, 148, 150, 154, 157, 159, 164, 165, 165, 170, 170, 172, 172, 176, 178, 180, 183, 186, 188, 189, 192, 195, 200, 202, 205, 205, 209, 210, 212, 216, 218, 223, 225, 226, 227, 227, 232, 233, 234, 244, 283, 314, 316, 330, 331, 333, 337, 338, 338, 349, 355, 356, 357, 359, 359, 361, 368, 369, 373, 376, 377, 380, 382, 386, 433, 434, 436, 437, 438, 439, 440, 441, 442, 451, 451, 455, 455, 467, 469, 473, 482, 482, 504, 505, 512, 513, 514, 533, 543, 547, 548, 550, 551, 577, 580, 582, 590, 592, 608, 610, 615, 617, 619, 620, 645, 647, 650, 657, 661, 686, 698, 721], "q = (0, 0, 1/2)": [52, 59, 61, 64, 70, 73, 80, 82, 84, 85, 93, 97, 102, 104, 107, 108, 109, 113, 116, 116, 118, 120, 122, 123, 124, 128, 129, 133, 136, 137, 138, 141, 142, 145, 147, 147, 151, 152, 154, 158, 162, 163, 164, 166, 167, 172, 174, 176, 177, 181, 182, 186, 190, 194, 198, 199, 206, 215, 218, 224, 226, 238, 246, 250, 257, 260, 262, 271, 281, 283, 284, 290, 291, 300, 304, 305, 307, 309, 312, 315, 318, 347, 347, 352, 355, 358, 362, 363, 364, 367, 370, 373, 373, 380, 380, 381, 384, 389, 390, 436, 437, 441, 442, 442, 445, 446, 451, 456, 463, 470, 473, 480, 487, 489, 498, 507, 508, 520, 520, 534, 534, 546, 548, 550, 556, 559, 565, 566, 571, 576, 579, 607, 609, 616, 628, 634, 634, 637, 673, 679, 683, 693, 705, 709], "q = (1/2, 0, 1/2)": [55, 61, 65, 75, 77, 83, 88, 89, 94, 96, 99, 100, 101, 106, 107, 111, 112, 117, 118, 119, 120, 122, 126, 131, 133, 135, 138, 139, 140, 142, 142, 145, 147, 150, 151, 154, 157, 157, 160, 164, 166, 169, 171, 173, 175, 178, 180, 183, 187, 188, 190, 191, 194, 197, 201, 203, 205, 207, 210, 213, 215, 216, 216, 221, 222, 224, 226, 229, 231, 233, 235, 237, 282, 310, 312, 332, 332, 334, 337, 339, 341, 348, 353, 353, 356, 359, 361, 361, 365, 369, 373, 376, 380, 381, 383, 385, 432, 433, 435, 438, 439, 439, 440, 440, 445, 451, 451, 458, 460, 468, 469, 474, 481, 482, 501, 503, 506, 519, 528, 535, 544, 546, 549, 550, 557, 560, 569, 575, 580, 586, 598, 606, 610, 623, 630, 638, 640, 650, 653, 657, 660, 684, 701, 706], "q = (1/2, 1/2, 1/2)": [55, 62, 64, 76, 78, 84, 86, 88, 95, 96, 98, 100, 103, 106, 109, 110, 113, 113, 117, 119, 120, 122, 123, 131, 133, 134, 137, 138, 140, 141, 143, 146, 149, 149, 153, 155, 157, 159, 161, 164, 166, 167, 168, 174, 175, 177, 180, 181, 184, 187, 191, 194, 196, 198, 203, 204, 206, 206, 208, 212, 214, 217, 217, 220, 222, 223, 226, 229, 229, 234, 236, 238, 282, 311, 312, 330, 333, 335, 337, 339, 341, 349, 354, 354, 355, 357, 360, 363, 365, 366, 376, 377, 378, 380, 383, 385, 432, 434, 435, 437, 438, 440, 440, 441, 444, 453, 454, 456, 458, 468, 470, 474, 481, 482, 501, 503, 505, 520, 530, 533, 542, 546, 548, 551, 556, 560, 568, 577, 582, 584, 598, 608, 610, 621, 629, 638, 641, 651, 652, 657, 660, 684, 701, 706], "q = (0, 1/2, 1/2)": [55, 59, 61, 61, 68, 73, 82, 82, 84, 86, 92, 99, 102, 104, 105, 106, 111, 115, 116, 116, 118, 119, 122, 124, 125, 128, 131, 131, 134, 137, 140, 142, 143, 145, 145, 148, 150, 151, 153, 158, 160, 160, 162, 167, 170, 171, 173, 177, 179, 181, 183, 187, 188, 192, 195, 199, 208, 214, 216, 225, 225, 237, 248, 254, 256, 262, 264, 267, 280, 282, 284, 289, 292, 298, 305, 306, 307, 310, 312, 314, 318, 346, 348, 353, 355, 359, 360, 365, 366, 366, 372, 372, 375, 376, 379, 382, 383, 389, 390, 436, 437, 440, 442, 443, 444, 447, 450, 456, 464, 470, 473, 481, 487, 489, 500, 506, 507, 519, 520, 534, 535, 544, 549, 553, 554, 557, 564, 567, 573, 576, 578, 607, 609, 616, 630, 633, 634, 638, 674, 678, 684, 692, 704, 708], "q = (1/2, 1/2, 0)": [56, 63, 65, 74, 78, 82, 89, 89, 94, 97, 98, 100, 104, 106, 108, 110, 111, 113, 117, 117, 120, 122, 124, 132, 134, 135, 138, 139, 141, 142, 145, 146, 148, 151, 151, 154, 155, 158, 159, 162, 167, 168, 170, 173, 174, 177, 179, 182, 185, 187, 189, 193, 196, 199, 202, 204, 205, 207, 211, 213, 216, 216, 217, 220, 223, 224, 226, 229, 231, 233, 235, 237, 282, 310, 312, 332, 332, 334, 338, 340, 341, 348, 353, 354, 355, 358, 360, 364, 366, 368, 372, 376, 380, 381, 383, 385, 432, 433, 435, 437, 439, 440, 440, 440, 445, 451, 451, 458, 460, 468, 471, 474, 481, 482, 501, 502, 506, 519, 529, 534, 542, 547, 548, 552, 556, 560, 569, 575, 581, 585, 599, 606, 609, 622, 631, 637, 640, 651, 653, 657, 660, 684, 702, 706]}, "dispersion_cm-1": {"(ζ, 0, 0)": {"ζ = 0": [0, 0, 0, 52, 68, 76, 77, 84, 87, 92, 94, 96, 97, 100, 104, 105, 113, "…", 663, 666, 691, 702, 719], "ζ = 1/4*": [34, 35, 53, 67, 69, 72, 80, 86, 89, 92, 98, 99, 101, 103, 112, "…", 659, 665, 688, 700, 720], "ζ = 1/2": [52, 61, 65, 66, 67, 72, 73, 76, 93, 97, 100, 101, 102, 111, 113, "…", 657, 661, 686, 698, 721]}, "(0, ζ, 0)": {"ζ = 0": [0, 0, 0, 55, 68, 77, 81, 85, 88, 92, 94, 96, 97, 100, 105, 106, 112, "…", 664, 679, 691, 702, 712], "ζ = 1/4*": [31, 35, 55, 59, 67, 78, 80, 83, 84, 89, 93, 97, 98, 101, 106, "…", 672, 683, 691, 703, 710], "ζ = 1/2": [52, 58, 62, 63, 69, 72, 81, 84, 85, 88, 93, 98, 102, 103, 106, "…", 679, 684, 692, 705, 709]}, "(0, 0, ζ)": {"ζ = 0": [0, 0, 0, 53, 70, 77, 82, 85, 89, 92, 95, 96, 99, 100, 104, 107, 113, "…", 665, 680, 691, 702, 712], "ζ = 1/4*": [32, 34, 55, 59, 68, 78, 80, 83, 85, 88, 93, 96, 99, 102, 106, "…", 673, 683, 692, 703, 710], "ζ = 1/2": [53, 59, 61, 64, 70, 73, 80, 82, 84, 85, 93, 97, 102, 104, 107, "…", 679, 683, 693, 705, 709]}}, "density_of_states": {"bin_width_cm-1": 40, "percent_of_modes": [0, 4, 10, 13, 11, 7, 3, 5, 6, 7, 4, 7, 4, 5, 4, 4, 3, 2, 0]}, "mean_frequency_cm-1": 316, "mean_frequency_by_element_cm-1": {"Sr": 142, "Co": 169, "Mn": 349, "O": 402}, "debye_temperature_of_the_mean_frequency_K": 606, "widest_gap_cm-1": 0, "zero_point_energy_meV_per_atom": 58.7, "vibrational_free_energy_meV_per_atom": {"50 K": 58, "100 K": 57, "200 K": 46, "298 K": 27, "600 K": -69, "1000 K": -252}, "vibrational_entropy_J_per_K_mol_atoms": {"50 K": 1.6, "100 K": 6.0, "200 K": 14.9, "298 K": 22.2, "600 K": 37.6, "1000 K": 49.8}, "isochoric_heat_capacity_J_per_K_mol_atoms": {"50 K": 3.7, "100 K": 9.3, "200 K": 16.5, "298 K": 20.0, "600 K": 23.5, "1000 K": 24.4}, "isochoric_specific_heat_at_298_K_J_per_g_K": 0.483, "mean_on_site_force_constant_N_per_m": {"Sr": 120, "Co": 133, "Mn": 486, "O": 178}, "rms_displacement_along_one_axis_at_298_K_Å": {"Sr": 0.08, "Co": 0.105, "Mn": 0.061, "O": 0.089}, "rms_displacement_along_one_axis_at_0_K_Å": {"Sr": 0.039, "Co": 0.048, "Mn": 0.035, "O": 0.059}, "rms_displacement_by_axis_at_298_K_Å": {"Sr": {"a": 0.083, "b": 0.078, "c": 0.078}, "Co": {"a": 0.062, "b": 0.117, "c": 0.126}, "Mn": {"a": 0.055, "b": 0.063, "c": 0.063}, "O": {"a": 0.083, "b": 0.091, "c": 0.092}}}, "ground_state": {"method": "r²SCAN+U", "program": "dft", "energy_above_hull_meV_per_atom": 0, "magnetic_order": "ferrimagnetic", "kind_of_order_is_decided_in_this_method": false}, "notes_on_the_results": {"notes": ["The zone's boundary is listed only where a wave doubles the cell. The softest mode there has 45% of its kinetic energy on Co and 39% on Sr. Co moves furthest.", "The spectrum has no gap wider than 6 cm⁻¹.", "Its d or f orbitals are ordered, and how its modes split depends on which of their states the search found.", "The remaining notes are on the crystal's structure and ground state.", "The crystal's structure is within 0.1 Å of space group C2.", "The crystal's relaxation began in space group P321 with 48 atoms in the primitive cell, and didn't keep that symmetry.", "The magnetic order is undecided, since the lowest states are too close to rank with confidence."]}, "run_times": {"this_property": ["r²SCAN+U single point, 1297 runs (spin-polarised): from 2.1 min (48 atoms, 4×4×4 k-mesh) to 37 min (96 atoms, 32 k-points) on 16 vCPUs, summing to 230 h.", "PBEsol+U single point, 2 runs (48 atoms, 3×3×3 k-mesh, spin-polarised): 2.2 to 2.5 min each on 16 vCPUs (Intel Xeon).", "PBEsol+U search for the lowest filling of the orbitals (48 atoms, 8 k-points, spin-polarised, light settings): 5.6 min on 16 vCPUs (Intel Xeon).", "PBEsol+U relaxation, 2 runs (48 atoms, spin-polarised): 2.2 min (64 k-points, 2 steps) and 5.3 min (3×3×3 k-mesh, 8 steps) on 16 vCPUs.", "PBEsol+U single point with band energies, 2 runs (48 atoms, 64 k-points, spin-polarised): 2.1 min (bands at 60 k-points) and 2.6 min (bands at 106 k-points) on 16 vCPUs (AMD EPYC).", "PBEsol+U DFPT permittivity and Born charges with their ground state (48 atoms, 36 k-points, 4×4×4 k-mesh for the field's response in a reduced basis, spin-polarised): 35 min on 32 vCPUs (Intel Xeon).", "phonopy, phonon spectrum and thermal properties from given force constants (48 atoms): 47 s on 4 vCPUs (AMD EPYC).", "phonopy, phonon density of states from given force constants (48 atoms): 17 s on 4 vCPUs (AMD EPYC).", "phonopy, phonon dispersion from given force constants (48 atoms): 2 s on 4 vCPUs (AMD EPYC).", "Together these used 3702 vCPU-hours."]}}